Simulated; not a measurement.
{"step": "Si• + HCl → Si–Cl + H", "site": "a dangling bond on Si, backed by three O", "place": "3.6 Å into the amorphous SiO₂ from interface 2, strained Si₀.₇₅Ge₀.₂₅(001) under SiO₂", "stack": "SiO₂ on strained Si₀.₇₅Ge₀.₂₅(001)", "series": ["a molecule that passivates one dangling bond and frees an H atom (at H113, a dangling bond on Si, backed by three O) in a stack of SiO₂ on strained Si₀.₇₅Ge₀.₂₅(001), by the molecule", "the step X• + HCl → X–Cl + H (X is the site's own atom), at the dangling bonds in a stack of SiO₂ on strained Si₀.₇₅Ge₀.₂₅(001)", "X• + HCl → X–Cl + H (X is the site's own atom), at the dangling bond that H113 leaves in a stack of SiO₂ on Si(001) (model 3), and in stacks of the same bonding, by the channel's share of Ge"], "model": "The clean cell has 208 atoms and is 10.9 × 10.9 Å in the plane. It repeats 18 Å of Si₀.₇₅Ge₀.₂₅ and 12 Å of amorphous SiO₂, with no vacuum. In the plane the Si₀.₇₅Ge₀.₂₅ has r²SCAN's lattice constant of Si (a = 5.444 Å). The alloy is ordered, but its atoms that bond to the film's anions are all Si, and so are those that bear H. Its band edges are those of a 16-atom cell of another order, which in r²SCAN lay within 0.06 eV (about 10% of the gap) of the mean of six random 64-atom ones. The film is one small, fully bonded network of about 2.2 g/cm³, which stands in for the glass. The channel's atoms with one, two and three bonds to O number 2, 5 and 2 at interface 1, and 2, 5 and 0 at interface 2. The cell has the bonds of a model of SiO₂ on Si(001). That is one of 48 networks that were annealed by switching bonds under a model of springs, with six H atoms on chosen sorts of site. The learned potential PET-MAD relaxed the lowest, and r²SCAN chose among eight for a low energy, a clean gap, a small field in the channel and a usual density. The cell was aged until 47 anneals and pushes with PET-MAD proposed nothing that r²SCAN put 0.01 eV lower. r²SCAN then relaxed its atoms and its period. A real interface has many local structures, and this is only one. The disorder of so small a cell leaves a built-in field of about 0.5 V/nm in the film, in HSE06, which shifts its levels with depth. The alloy's order has two planes of pure Si and two of half Ge in turn, which a trend with depth will follow. The three planes beside interface 2 have no Ge.", "method": "Plane-wave PAW DFT in our DFT code, with waves that fade out about a cutoff of 510 eV and end at 561, the one k-point (¼, ¼, ¼) and 0.01 eV of Gaussian smearing. A model of springs sketched routes for this step, with its possible partners and the sides from which they meet. A learned potential followed those, and proposed 4 routes. The meta-GGA r²SCAN took a single point at each one's top, and relaxed the ends of each, with all atoms free in a fixed lattice. It ran a climbing-image nudged elastic band of five inner images on 3 of them, and the one with about the lowest top is given, with a preference for the named bonds and for low ends. The screened hybrid HSE06 then relaxed that route's ends and band again. The values in the double range-separated hybrid HISS and the long-range corrected hybrid LC-ωPBE are single points on HSE06's structures. The values in r²SCAN+rVV10 and the GGA RPBE are single points on r²SCAN's structures. The periodic images of each stage's fitted dipole are removed by this study's own model of layered dielectrics. Every functional's start, top and end were solved with a search for lower electronic states. This is one step at one site of one model, and another mechanism can be lower. The energies have no vibrations, tunnelling or temperature.", "known_errors": "Against 10 measured activation energies of H₂'s reaction with dangling bonds and of the H's loss, with zero-point terms, HSE06 was 0.35 eV off on average (16% of their size). That missed our marks, but beat predicting no change between like cases. The others' mean misses were: HISS 0.36 eV (17%), r²SCAN 0.39 eV (18%). At the Si and Ge of a channel, its barriers counted from H₂ in the gas were on average 0.33 eV too low (21%), and its energies to free an H atom 0.48 eV too high (18%). Some of the measured barriers count from H₂ dissolved in the oxide, which could move that first error by 0.1 eV (6%) either way. Those are all in Si, SiGe, SiC or SiO₂, and no other material's, passivant's or step's energy was checked. In 162 cases drawn at random, a wider search from another seed found a top over 0.1 eV lower in r²SCAN for 11, by up to 1.05 eV (65% of its barrier). In 124 cases, VASP's r²SCAN barrier on the same structures differed by 0.01 eV on average (0.9%). A site alone was relaxed once from the clean stack's structure, with no search for lower forms. ", "notes": ["In HSE06 and r²SCAN the H that is given off ends bonded to Si1, and not as a free atom.", "In HSE06 and r²SCAN the program warned that an end may lie above its minimum, which would make the barrier from it too low.", "In r²SCAN the path passes a well of at least 0.31 eV, so it is more than one step, and only one of its tops was climbed.", "In r²SCAN the path dips at least 0.31 eV under its start on that side of the top, so the barrier from that dip is higher."], "conventions": "The reaction energy is the end's less the start's. Each is this route's own local minimum, with the reactants or the products side by side, and their lowest form can lie well under it. Atoms keep their numbers in the clean stack, but for added ones and the site's own H, which follow those, and z runs across the layers. Each near atom is given in one periodic image, so a bond may cross the cell's edge. An IAO charge is an atom's charge in our DFT code's intrinsic atomic orbitals.", "bonds_in_HSE06": {"broken": ["Si1–Si9", "Si112–H210", "Cl209–H210"], "formed": ["Si1–H210", "Si112–Cl209"]}, "barrier_eV": {"HSE06": 0.41, "HISS": 0.44, "LC-ωPBE": 0.41, "r²SCAN": 0.4, "r²SCAN+rVV10": 0.39, "RPBE": 0.43}, "reverse_barrier_eV": {"HSE06": 1.7, "HISS": 1.83, "LC-ωPBE": 1.8, "r²SCAN": 1.75, "r²SCAN+rVV10": 1.76, "RPBE": 1.55}, "reaction_energy_eV": {"HSE06": -1.29, "HISS": -1.39, "LC-ωPBE": -1.39, "r²SCAN": -1.35, "r²SCAN+rVV10": -1.37, "RPBE": -1.11}, "eV over the neutral dangling bond alone and HCl in the gas": {"start": {"HSE06": -0.06, "HISS": -0.04, "LC-ωPBE": 0.09, "r²SCAN": -0.27, "r²SCAN+rVV10": -0.5, "RPBE": 0.16}, "top": {"HSE06": 0.36, "HISS": 0.39, "LC-ωPBE": 0.5, "r²SCAN": 0.13, "r²SCAN+rVV10": -0.11, "RPBE": 0.6}, "end": {"HSE06": -1.35, "HISS": -1.44, "LC-ωPBE": -1.3, "r²SCAN": -1.62, "r²SCAN+rVV10": -1.87, "RPBE": -0.95}}, "eV over the neutral passivated site alone and a free H atom": {"start": {"HSE06": 0.31, "HISS": 0.42, "LC-ωPBE": 0.47, "r²SCAN": 0.16, "r²SCAN+rVV10": 0.11, "RPBE": 0.2}, "top": {"HSE06": 0.73, "HISS": 0.85, "LC-ωPBE": 0.88, "r²SCAN": 0.56, "r²SCAN+rVV10": 0.5, "RPBE": 0.64}, "end": {"HSE06": -0.98, "HISS": -0.98, "LC-ωPBE": -0.92, "r²SCAN": -1.19, "r²SCAN+rVV10": -1.26, "RPBE": -0.91}}, "reaction_energy_between_the_separated_parts_eV": {"HSE06": -0.37, "HISS": -0.46, "LC-ωPBE": -0.38, "r²SCAN": -0.43, "r²SCAN+rVV10": -0.62, "RPBE": -0.04}, "agreement_of_the_functionals": {"spread_of_the_barrier": "0.05 eV, or 12% of HSE06's barrier", "all_give_the_reaction_energy_one_sign": true}, "paths": {"HSE06": {"distance_along_it_angstrom": [0.0, 0.7, 1.6, 2.94, 4.52, 5.73, 6.8], "uncorrected_energy_eV": [0.0, 0.0, 0.05, 0.41, -0.08, -0.13, -1.29], "lengths_angstrom": {"Si1–Si9": [2.33, 2.34, 2.33, 2.34, 2.34, 2.34, 3.22], "Si1–H210": [5.52, 5.15, 5.41, 4.67, 3.41, 2.37, 1.48], "Si112–Cl209": [3.22, 3.57, 3.2, 2.45, 2.04, 2.03, 2.03], "Si112–H210": [1.7, 1.46, 1.68, 1.6, 2.57, 3.42, 3.71], "Cl209–H210": [1.54, 2.27, 1.56, 1.84, 2.71, 3.65, 3.74]}}, "r²SCAN": {"distance_along_it_angstrom": [0.0, 1.1, 2.7, 3.8, 4.82, 5.9, 6.8], "uncorrected_energy_eV": [0.0, -0.31, 0.4, -0.01, -0.14, -0.32, -1.35], "lengths_angstrom": {"Si1–Si9": [2.33, 2.34, 2.33, 2.34, 2.34, 2.44, 3.22], "Si1–H210": [5.52, 5.03, 4.73, 3.97, 3.05, 1.98, 1.48], "Si112–Cl209": [3.24, 3.62, 2.48, 2.06, 2.04, 2.03, 2.03], "Si112–H210": [1.71, 1.46, 1.59, 2.23, 2.79, 3.58, 3.66], "Cl209–H210": [1.55, 2.4, 1.86, 2.36, 2.96, 3.82, 3.72]}}}, "hydrogen's_vibrations_in_r²SCAN": {"moving_atoms_with_all_others_held": ["H210"], "harmonic_modes_per_cm": {"start": [592, 735, 789], "top": [629, 859, 1558], "end": [797, 876, 2209]}, "note": "The top's unstable mode needs atoms that are held here, so it isn't among these, and the top's zero-point term keeps a mode too many.", "zero_point_energy_to_add_eV": {"barrier": {"H": 0.058, "D": 0.041}, "reverse_barrier": {"H": -0.052, "D": -0.037}, "reaction_energy": {"H": 0.109, "D": 0.077}}}, "rates": {"about": "Estimates as (kT/h) exp(−barrier/kT), with any zero-point term above, and with no entropy or tunnelling. They are for atoms that already lie as at that end, so the supply of a reactant isn't in them. A barrier under 0.15 eV has none, nor has a path with no top between its ends, or an end that is held or that lies over a dip. The isotope ratio is from the harmonic partition functions of the modes above. An error of 0.1 eV is a factor of 18 at 125 °C, and of 6 at 400 °C.", "forward at 125 °C": {"log10_per_second": {"HSE06": 7.0, "HISS": 6.6, "LC-ωPBE": 7.0}, "spread_in_decades": 0.4, "rate_over_that_with_D_for_every_moving_H": 0.7}, "forward at 400 °C": {"log10_per_second": {"HSE06": 9.6, "HISS": 9.4, "LC-ωPBE": 9.6}, "spread_in_decades": 0.2, "rate_over_that_with_D_for_every_moving_H": 0.8}, "reverse at 125 °C": {"log10_per_second": {"HSE06": -7.9, "HISS": -9.6, "LC-ωPBE": -9.2, "r²SCAN": -8.6, "r²SCAN+rVV10": -8.7, "RPBE": -6.0}, "spread_in_decades": 3.6, "rate_over_that_with_D_for_every_moving_H": 1.5}, "reverse at 400 °C": {"log10_per_second": {"HSE06": 0.8, "HISS": -0.2, "LC-ωPBE": 0.1, "r²SCAN": 0.4, "r²SCAN+rVV10": 0.4, "RPBE": 1.9}, "spread_in_decades": 2.1, "rate_over_that_with_D_for_every_moving_H": 1.2}}, "electrons_in_HSE06": {"gap of Si₀.₇₅Ge₀.₂₅, eV": 0.91, "start": {"iao_charges": {"Cl209": -0.26, "H210": -0.01, "Si112": 1.62}, "hirshfeld_spins": {"Cl209": 0.4, "Si112": 0.29, "H210": 0.12}, "localised orbitals over the valence edge of Si₀.₇₅Ge₀.₂₅": [{"eV": -1.95, "spin": "up", "filling": 1.0, "largest_shares": {"Cl209": 0.28, "H210": 0.21, "Si112": 0.12, "O151": 0.05}}, {"eV": 0.61, "spin": "down", "filling": 0.0, "largest_shares": {"Cl209": 0.35, "H210": 0.27, "Si112": 0.17}}]}, "top": {"iao_charges": {"Cl209": -0.23, "H210": -0.02, "Si112": 1.61}, "hirshfeld_spins": {"Cl209": 0.51, "H210": 0.23, "Si112": 0.14}, "localised orbitals over the valence edge of Si₀.₇₅Ge₀.₂₅": [{"eV": -2.04, "spin": "up", "filling": 1.0, "largest_shares": {"Cl209": 0.38, "H210": 0.27, "O151": 0.06}}, {"eV": 0.79, "spin": "down", "filling": 0.0, "largest_shares": {"Cl209": 0.47, "H210": 0.32}}]}, "end": {"iao_charges": {"Cl209": -0.31, "H210": -0.15, "Si112": 1.68}, "hirshfeld_spins": {"Si9": 0.46}}}, "ends_in_HSE06": {"start": [{"atom": "Cl209", "bonds_angstrom": {"H210": 1.544}}, {"atom": "H210", "bonds_angstrom": {"Cl209": 1.544, "Si112": 1.704}, "bond_angles_degrees": [164.5]}, {"atom": "Si112", "bonds_angstrom": {"O195": 1.597, "O199": 1.603, "O151": 1.618, "H210": 1.704}, "bond_angles_degrees": [102.9, 107.7, 107.9, 109.3, 112.6, 115.5]}], "end": [{"atom": "Cl209", "bonds_angstrom": {"Si112": 2.029}}, {"atom": "H210", "bonds_angstrom": {"Si1": 1.477}}, {"atom": "Si112", "bonds_angstrom": {"O195": 1.604, "O199": 1.609, "O151": 1.624, "Cl209": 2.029}, "bond_angles_degrees": [107.4, 107.7, 109.1, 109.4, 110.4, 112.6]}]}, "near_atoms_in_HSE06_angstrom": {"start": {"H210": [-0.3, -0.07, -0.94], "Si112": [-1.03, -1.36, -0.1], "Cl209": [0.34, 0.83, -2.02], "O151": [0.15, -2.31, 0.48], "O199": [-2.01, -0.73, 1.0], "O178": [0.01, 2.82, 0.85], "O195": [-1.82, -2.14, -1.25], "O202": [2.27, 1.63, 1.23], "O143": [2.36, -1.84, -0.78], "Si130": [1.48, -3.04, -0.14], "O161": [2.02, -0.51, 2.79], "Si129": [-2.96, 0.1, 2.03], "Si120": [3.06, 0.43, 1.97], "Si133": [1.47, 3.01, 1.5], "O162": [-2.32, 2.9, -0.37], "O154": [-2.1, 0.58, 3.3], "Si142": [-1.05, 3.78, 0.1], "H111": [-0.71, 2.63, 3.27], "O163": [4.13, 0.12, -1.6], "Si121": [-2.47, -2.67, -2.63], "O164": [1.02, -4.09, -1.27], "H115": [-1.14, 2.35, -3.0], "Si4": [1.38, -1.21, 4.12], "O148": [-0.3, 4.49, -1.12], "Si1": [-1.27, 1.66, 4.21], "O145": [-2.31, -1.56, -3.77], "O187": [1.34, 3.32, 3.08], "O114": [-1.62, 3.07, -3.43], "O158": [2.15, 2.71, -3.79], "Si10": [0.26, 0.4, 5.46], "Si9": [-2.52, 2.97, 5.67]}, "top, those over 0.1 Å from the start": {"H210": [0.0, 0.0, 0.0], "Si112": [-0.97, -1.27, -0.1], "Cl209": [-0.29, 0.39, -1.78], "O199": [-2.09, -0.74, 0.93], "H115": [-1.16, 3.41, -2.73], "O148": [-0.36, 4.4, -1.21]}, "end, those over 0.1 Å from the start": {"H210": [0.09, 1.01, 2.48], "Cl209": [-0.2, 0.21, -1.17], "O161": [2.11, -0.55, 2.84], "H111": [-1.1, 2.8, 3.59], "O164": [0.93, -4.13, -1.23], "H115": [-1.16, 3.43, -2.75], "O148": [-0.4, 4.42, -1.25], "Si1": [-0.79, 1.36, 3.61], "O187": [1.23, 3.33, 3.09], "Si9": [-2.52, 3.03, 5.75]}}, "other_routes_in_r²SCAN": ["Its top lies 0.14 eV over the given one's.", "Its top lies 0.15 eV over the given one's."], "run_times": ["r²SCAN relaxation in our DFT code (208 atoms): 37 s on 16 vCPUs (AMD EPYC).", "r²SCAN single point with a search for lower states in our DFT code, 6 runs (207 to 209 atoms): 97 to 533 s each on 16 vCPUs (AMD EPYC, Intel Xeon).", "sketches of the reaction's routes from a model of springs: 4 s on 2 vCPUs (AMD EPYC).", "searches for saddles and their ends with a learned potential, and not DFT (209 atoms): 18 s on one shared H100.", "r²SCAN single point in our DFT code, 4 runs (209 atoms): 51 to 223 s each on 16 vCPUs (AMD EPYC, Intel Xeon).", "r²SCAN relaxation of a reaction's end in our DFT code, 12 runs (207 to 209 atoms): 70 to 714 s each on 16 vCPUs (AMD EPYC, AMD EPYC 9755, Intel Xeon).", "r²SCAN elastic band in our DFT code, 3 runs (209 atoms): 1,835 to 3,378 s each on 16 vCPUs (AMD EPYC, Intel Xeon).", "HSE06 relaxation in our DFT code (208 atoms): 221 s on 16 vCPUs (AMD EPYC).", "HSE06 single point with a search for lower states in our DFT code, 2 runs (208 atoms): 30 to 34 s each on one H100.", "HSE06 relaxation of a reaction's end in our DFT code, 2 runs (208 to 209 atoms): 813 to 1,066 s each on 16 vCPUs (Intel Xeon).", "HSE06 relaxation of a reaction's end in our DFT code (209 atoms): 21 s on one H100.", "HSE06 elastic band in our DFT code (209 atoms): 316 s on one H100.", "HSE06 single point with a search for lower states in our DFT code, 3 runs (209 atoms): 520 to 3,223 s each on 32 vCPUs (AMD EPYC, Intel Xeon).", "HSE06 relaxation of a reaction's end in our DFT code (207 atoms): 14 s on one H200.", "HSE06 single point with a search for lower states in our DFT code (207 atoms): 27 s on one H200.", "HISS single point with a search for lower states in our DFT code, 3 runs (209 atoms): 489 to 873 s each on 32 vCPUs (AMD EPYC, Intel Xeon).", "HISS single point with a search for lower states in our DFT code, 2 runs (207 to 208 atoms): 58 to 65 s each on one H200.", "HISS single point with a search for lower states in our DFT code (208 atoms): 45 s on one H100.", "RPBE single point with a search for lower states in our DFT code, 6 runs (207 to 209 atoms): 51 to 318 s each on 16 vCPUs (AMD EPYC, AMD EPYC 9755, Intel Xeon).", "r²SCAN+rVV10 single point with a search for lower states in our DFT code, 6 runs (207 to 209 atoms): 75 to 236 s each on 16 vCPUs (AMD EPYC, Intel Xeon, Intel Xeon 6975P-C).", "LC-ωPBE single point with a search for lower states in our DFT code, 3 runs (209 atoms): 1,275 to 1,307 s each on 32 vCPUs (AMD EPYC).", "LC-ωPBE single point with a search for lower states in our DFT code, 2 runs (207 to 208 atoms): 53 to 63 s each on one H200.", "LC-ωPBE single point with a search for lower states in our DFT code (208 atoms): 65 s on one H100.", "r²SCAN displacements of hydrogen in our DFT code, 3 runs (209 atoms): 251 to 297 s each on 16 vCPUs (AMD EPYC)."]}